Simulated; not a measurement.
{"formula": "NaSn2IBr4", "space_group": "C2/m", "property": "orbital make-up of the electronic states", "method": {"name": "r²SCAN+rVV10, with Löwdin's projections of the states", "program": "our DFT code", "known_error": "In our tests on 61 crystals, our DFT code and VASP agreed within 0.05 eV on a centre and 1 point on a share nine times in ten, but another choice of orbitals often changes a share by 10 to 60% of itself, and typically moves a centre by 0.1 eV, or by 0.3 for an early metal's d and 0.7 for a metal's p."}, "notes": ["Our DFT code projects the states on free atoms' orbitals, made orthogonal by Löwdin's method, and our own script averages over energy, so counts and shares are approximate.", "A shell's centre is the mean energy of the middle 80% of its filled states, over all its element's atoms, and its marks are the means around their 10% and 90% points. Its count includes its share of the bonds, so a formally empty shell has one too.", "Energies are from the valence-band top, and states are counted down to −17 eV. A shell may have gaps between its marks, so its centre is a mean and needn't be a level. Weight in a distant band can pull a mark far out, and the centre too.", "The shares of the highest filled and the lowest empty state are means over any states that are degenerate with them. Those within 0.3 eV can differ, since a flatter band nearby can outweigh that state.", "The rest of the states lies in shells that aren't named, such as most elements' outer s, or in no orbital, as between the atoms. Most metals' empty p shells aren't projected on, so their neighbours' counts and shares take in part of that weight.", "These states are calculated without spin–orbit coupling, which would split Br 4p, I 5p and Sn 5p.", "The remaining notes are on the crystal's structure and ground state.", "The gap of a halide in r²SCAN+rVV10 is typically 25 to 35% too narrow, by our tests.", "With spin–orbit coupling a gap in r²SCAN+rVV10 is usually too narrow, so it needn't be nearer the real one than the gap without."], "structure": {"cell": {"a": 13.633, "b": 4.193, "c": 9.287, "beta": 114.07}, "sites": [["Na", "2a", 0, 0, 0], ["Sn", "4i", 0.1911, 0, 0.7293], ["I", "2d", 0, 0.5, 0.5], ["Br", "4i", 0.1753, 0, 0.3144], ["Br", "4i", 0.3701, 0, 0.0533]], "relaxed_in": "r²SCAN+rVV10", "starting_structure": "a calculated one from the Alexandria database"}, "values": {"filled_shells": {"Sn 5s": {"electrons_per_atom": 2.0, "centre_eV": -5.32, "lower_mark_eV": -7.1, "upper_mark_eV": -0.6}, "Sn 5p": {"electrons_per_atom": 1.5, "centre_eV": null, "lower_mark_eV": null, "upper_mark_eV": -1.7}, "I 5p": {"electrons_per_atom": 5.3, "centre_eV": -1.33, "lower_mark_eV": -3.7, "upper_mark_eV": -0.4}, "Br 4p": {"electrons_per_atom": 5.4, "centre_eV": -2.52, "lower_mark_eV": -4.2, "upper_mark_eV": -1.3}}, "shares_within_0.3_eV_of_the_valence_band_top_percent": {"I 5p": 44, "Br 4p": 32, "Sn 5s": 21, "Sn 5p": 1, "the rest": 1}, "shares_within_0.3_eV_of_the_conduction_band_bottom_percent": {"Sn 5p": 75, "Br 4p": 12, "I 5p": 1, "Sn 5s": 1, "the rest": 11}, "shares_of_the_highest_filled_state_percent": {"I 5p": 55, "Br 4p": 26, "Sn 5s": 18, "the rest": 2}, "shares_of_the_lowest_empty_state_percent": {"Sn 5p": 79, "Br 4p": 8, "Sn 5s": 1, "the rest": 12}}, "ground_state": {"method": "r²SCAN+rVV10", "program": "our DFT code", "energy_above_hull_meV_per_atom": 30, "magnetic_order": "none"}, "notes_on_the_results": {"notes": ["Part of Sn 5p lies far down, among the s bands, which pull its lower mark down to −13.3 eV, and can pull its centre too, which comes out at −4.07 eV, so neither is given as a value."]}, "run_times": {"this_property": ["Our DFT code, r²SCAN+rVV10 single point with density of states (8 atoms, 7×7×7 k-mesh, 15×15×15 k-mesh for the density of states): 69 s on 16 vCPUs (Intel Xeon)."]}}